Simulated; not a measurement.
{"reaction": "CrBr2 → CrBr + Br", "what": "Loss of Br from chromium dibromide as a radical, in the gas", "about": "Each species is calculated as one uncharged molecule in vacuum, in its lowest form found, whatever its form in a real solid, liquid or vapour. Molecules are chosen to fill series, and some have never been made.", "series": ["Loss of Br from MBr2 as a radical, in the gas", "Loss of X from CrX2 as a radical, in the gas", "Loss of Br from CrBrₙ as a radical, in the gas"], "method": {"program": "The DFT code, in Gaussian basis sets, with all electrons and scalar relativity (X2C).", "structures": "Shapes, conformers and spins were searched with the learned potential OrbMol-v2. The lowest few of each spin were then relaxed in PBE0-D3(BJ), which also gave the harmonic vibrations. That used x2c-TZVPPall on C and H, and the energies' basis on other atoms.", "energies": "Single points on those structures, each with a search for lower electronic states, in x2c-TZVPPall (quadruple zeta from K on) with added diffuse functions, and with no counterpoise correction. Open shells are unrestricted, and so is a singlet where that lowers it. Each species has the spin that is lowest in ωB97M-V, which is the main method. ωB97M(2) is a double hybrid. Its second-order term can fail badly for a partly filled d shell, above all in the first row.", "CCSD(T)": "On restricted Hartree–Fock orbitals, in x2c-TZVPPall, plus MP2's change on going to x2c-QZVPPall with added diffuse functions. Hf to Hg instead have cc-pwCVTZ-PP and cc-pwCVQZ-PP, with core potentials. The valence is correlated, with any shells just under it, and the rest is frozen. It isn't extrapolated to a complete basis. Where CCSD(T)'s reference wasn't Hartree–Fock's lowest determinant, both runs of MP2 kept that reference, by maximum overlap. ", "thermal_terms": "An ideal gas at 1 bar, of rigid rotors with PBE0-D3(BJ)'s unscaled harmonic vibrations. The entropy of modes under about 100 cm⁻¹ is damped by Grimme's formula. Only one conformer counts, so entropies and free energies of floppy molecules are rough. All the methods share these terms, and the spin–orbit shift.", "charges_and_bond_orders": "Intrinsic charges and spin populations come from the DFT code's own form of intrinsic atomic orbitals, and bond orders are Wiberg–Mayer indices in similar orbitals.", "spin_orbit_coupling": "Only degenerate radicals' first-order lowering is counted, from their PBE0 orbitals, or for a free atom from the DFT code's built-in PBE atom."}, "check_against_measurements": "On 30 measured transition metals' bond enthalpies (nearly all to F, Cl or methyl, and none of them to Zr or Hf), ωB97M-V is off by a mean of 18 kJ/mol (4.8%), and passes the marks that were set beforehand. Its changes between like molecules are 23% off, and 47 of the 49 clear ones have the right sign. The other methods' mean errors are PBE0-D3(BJ) 3.7%, r²SCAN-D4 6.2%, ωB97M(2) 5.3%, CCSD(T) 3.8% on 25. CCSD(T)'s leaves out 1 case with a free Cu atom or opposed spins, withheld by a rule made after this check showed that such values can be far off.", "check_of_the_search": "Of 139 random reactions that were searched again, with 2.5 times the effort and other random starts, 0 of 263 species and 2 of 32 saddles came out over 4 kJ/mol lower. The largest fall in a barrier was 41 kJ/mol (13%). The reaction enthalpies moved by a mean of 0.1 kJ/mol (0.04%). That leaves out 1 whose repeat hadn't ended.", "doubts": ["Some of these results are doubtful; see the notes after them."], "products_less_reactants": {"enthalpy_at_298_K_kJ_per_mol": {"ωB97M-V": 296.3, "PBE0-D3(BJ)": 301.8, "r²SCAN-D4": 311.6, "ωB97M(2)": 319.8, "CCSD(T)": 318.3}, "agreement": "The 5 values agree on its sign. They span 24 kJ/mol, or 8% of ωB97M-V's.", "its_parts_kJ_per_mol": {"ωB97M-V electronic energy": 312.3, "spin–orbit shift": -15.4, "PBE0-D3(BJ) zero-point energy": -2.2, "heating to 298 K": 1.6}, "PBE0-D3(BJ)_entropy_at_298_K_J_per_mol_K": 110, "ωB97M-V_Gibbs_energy_at_1_bar_kJ_per_mol": {"298 K": 263, "500 K": 240, "700 K": 216}, "D3(BJ)_dispersion's_part_of_PBE0's_value_kJ_per_mol": 4.5}, "the_broken_bond_in_PBE0-D3(BJ)": {"ligand": "Br", "distances_Å": {"Cr–Br": 2.314}, "bond_order": 0.79, "relaxed_force_constant_N_per_m": 193, "ligand's_intrinsic_charge_e": -0.52, "ligand's_Bader_charge_e": -0.6, "electronic_energy_to_part_the_unrelaxed_fragments_kJ_per_mol": 318, "their_relaxation_afterwards_kJ_per_mol": {"the rest": 0, "the ligand": 0}}, "ceilings_on_the_rate": {"method": "A rough ceiling, as no path was searched: the equilibrium constant, times the rate at which the two products would rejoin if every collision of hard spheres 5 Å across did so, and at most kT/h. A barrier to rejoining, a change of spin or the need to line up makes the real rate lower, perhaps by powers of ten. It's the forward rate alone, in the high-pressure limit, so a small molecule at a reactor's pressure can be far slower, and a surface far faster. The rates aren't checked against measurements, and an error of 10 kJ/mol changes one 8-fold at 300 °C. The methods share their entropies, whose error can be tenfold too, and isn't in the spread.", "200 °C": {"log10_of_the_rate_per_s": {"ωB97M-V": -17.1, "PBE0-D3(BJ)": -17.7, "r²SCAN-D4": -18.8, "ωB97M(2)": -19.7, "CCSD(T)": -19.5}, "spread_across_methods_in_powers_of_ten": 2.6, "in_ωB97M-V": {"set_by": "the products' parting", "ΔH_kJ_per_mol": 296, "log10_of_the_prefactor_of_exp(−ΔH/RT)_per_s": 15.6}}, "300 °C": {"log10_of_the_rate_per_s": {"ωB97M-V": -11.4, "PBE0-D3(BJ)": -11.9, "r²SCAN-D4": -12.8, "ωB97M(2)": -13.5, "CCSD(T)": -13.4}, "spread_across_methods_in_powers_of_ten": 2.1, "in_ωB97M-V": {"set_by": "the products' parting", "ΔH_kJ_per_mol": 297, "log10_of_the_prefactor_of_exp(−ΔH/RT)_per_s": 15.6}}, "400 °C": {"log10_of_the_rate_per_s": {"ωB97M-V": -7.4, "PBE0-D3(BJ)": -7.8, "r²SCAN-D4": -8.6, "ωB97M(2)": -9.2, "CCSD(T)": -9.1}, "spread_across_methods_in_powers_of_ten": 1.8, "in_ωB97M-V": {"set_by": "the products' parting", "ΔH_kJ_per_mol": 297, "log10_of_the_prefactor_of_exp(−ΔH/RT)_per_s": 15.6}}}, "species": [{"species": "CrBr2", "name": "chromium dibromide", "formula": "Br2Cr", "spin": "quintet", "⟨S²⟩_in_ωB97M-V": 6.033, "spins_tried": ["singlet", "triplet", "quintet"], "starts_relaxed": {"by the learned potential": 22, "by DFT, until clearly higher": 10}, "in_PBE0-D3(BJ)": {"bonds_to_the_centre": [{"ligand": "Br", "count": 2, "distances_Å": {"Cr–Br": 2.313}, "bond_order": 0.79, "relaxed_force_constant_N_per_m": 193, "ligand's_intrinsic_charge_e": -0.52}], "angles_degrees": {"Br–Cr–Br": [146]}, "centre's_charge_e": {"intrinsic": 1.03, "Bader": 1.19}, "centre's_intrinsic_spin_population": 4.13, "dipole_moment_D": 2.1, "highest_filled_level_eV": -7.5, "orbital_gap_eV": 3.28, "zero_point_energy_kJ_per_mol": 4.0, "entropy_at_298_K_J_per_mol_K": 327, "strongest_harmonic_infrared_bands_[cm⁻¹,km/mol]": [[234, 7], [390, 104]], "atoms_Å": "Cr 0.000 0.000 0.000; Br 2.151 0.850 0.045; Br -2.151 0.237 -0.819"}}, {"species": "CrBr", "name": "chromium monobromide", "formula": "BrCr", "spin": "sextet", "⟨S²⟩_in_ωB97M-V": 8.762, "spins_tried": ["doublet", "quartet", "sextet"], "starts_relaxed": {"by the learned potential": 22, "by DFT, until clearly higher": 3}, "in_PBE0-D3(BJ)": {"bonds_to_the_centre": [{"ligand": "Br", "count": 1, "distances_Å": {"Cr–Br": 2.339}, "bond_order": 0.75, "relaxed_force_constant_N_per_m": 166, "ligand's_intrinsic_charge_e": -0.58}], "centre's_charge_e": {"intrinsic": 0.58, "Bader": 0.66}, "centre's_intrinsic_spin_population": 5.06, "dipole_moment_D": 5.38, "highest_filled_level_eV": -6.12, "orbital_gap_eV": 3.36, "zero_point_energy_kJ_per_mol": 1.8, "entropy_at_298_K_J_per_mol_K": 263, "strongest_harmonic_infrared_bands_[cm⁻¹,km/mol]": [[300, 29]], "atoms_Å": "Cr 0.000 0.000 0.000; Br -1.455 -1.817 -0.234"}}, {"species": "Br", "name": "bromine atom", "formula": "Br", "smiles": "[Br]", "spin": "doublet", "⟨S²⟩_in_ωB97M-V": 0.752}], "notes_on_the_results": {"doubts": ["The DFT code warned of CrBr in CCSD(T) (reference not lowest), so that method's value is less sure."]}, "run_times": ["search over shapes, conformers and spins, with the learned potential OrbMol-v2, 2 runs (2 to 3 atoms): 8 to 17 s each on 4 vCPUs (AMD EPYC).", "PBE0-D3(BJ) relaxations and vibrations, in the DFT code, 3 runs (1 to 3 atoms): 7 to 2,175 s each on 4 vCPUs (AMD EPYC, Intel Xeon).", "single points in four functionals, with PBE0's charges and bond orders, in the DFT code, 3 runs (1 to 3 atoms): 12 to 163 s each on 4 vCPUs (AMD EPYC, Intel Xeon).", "CCSD(T) in a triple-zeta basis, and MP2 in a quadruple-zeta one, in the DFT code (3 atoms): 130 s on 8 vCPUs (AMD EPYC).", "CCSD(T) in a triple-zeta basis, and MP2 in a quadruple-zeta one, in the DFT code, 3 runs (1 to 2 atoms): 4 to 55 s each on 4 vCPUs (AMD EPYC).", "PBE0-D3(BJ) single points of the two unrelaxed fragments, in the DFT code (2 atoms): 11 s on 4 vCPUs (AMD EPYC)."]}